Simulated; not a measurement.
{"formula": "Ca2Pd4SnSb3", "space_group": "P-4m2", "property": "relaxed structure and formation energy", "method": {"name": "r²SCAN", "program": "dft", "known_error": "On compounds other than oxides and halides in our tests, it missed measured formation enthalpies by 0.06 eV per atom and volumes by 1.6% on average. Its competing phases and elements may have used any of our builds. Put on one zero, their energies agreed within 0.13 meV per atom in nine of ten, but about one magnetic run in fifty ended in another state."}, "notes": ["A learned potential took the relaxation's first steps, and DFT finished it. No distortion of lower symmetry was looked for, except any that an order of spins or orbitals brings, so the crystal may be unstable against one.", "The values with spin–orbit coupling rest on a further run, with no atom moved. All the others leave it out.", "The hull is built from a list of measured and predicted phases of these elements, in the same method. Most of those were relaxed by a learned potential and then loosely by DFT, which in a few left the potential's cell as it was.", "In our tests the cohesive energies of 22 transition metals missed by 0.4 eV per atom on average, and a compound carries its elements' errors in proportion.", "The states at the Fermi level are averaged over about 0.1 eV.", "A label such as Pd1 counts that element's sites, in the structure's order.", "Our list of phases has no other structure of this formula, so none was compared.", "r²SCAN puts grey tin, the reference for Sn, about 0.1 eV per atom too far below white tin, the metal (against the real difference in Mehl et al., arXiv:2010.07168). So a metal's formation energy can be about 0.1 eV too high for each Sn atom, as our fit to measured intermetallics also finds, with a wide scatter. That changes its energy above the hull only where elemental Sn is a competing phase."], "structure": {"cell": {"a": 4.5, "c": 11.063}, "sites": [["Ca", "2g", 0, 0.5, 0.2348], ["Pd", "1a", 0, 0, 0], ["Pd", "1b", 0.5, 0.5, 0], ["Pd", "2g", 0, 0.5, 0.6349], ["Sn", "1c", 0.5, 0.5, 0.5], ["Sb", "1d", 0, 0, 0.5], ["Sb", "2g", 0, 0.5, 0.8693]], "relaxed_in": "r²SCAN", "before_relaxation": {"source": "a calculated one from the Alexandria database", "space_group": "P-4m2", "cell": {"a": 4.56, "c": 11.027}, "sites": [["Ca", "2g", 0, 0.5, 0.2331], ["Pd", "1a", 0, 0, 0], ["Pd", "1b", 0.5, 0.5, 0], ["Pd", "2g", 0, 0.5, 0.6349], ["Sn", "1c", 0.5, 0.5, 0.5], ["Sb", "1d", 0, 0, 0.5], ["Sb", "2g", 0, 0.5, 0.8702]]}}, "values": {"formation_energy_eV_per_atom": -0.753, "energy_above_hull_meV_per_atom": 44, "cohesive_energy_eV_per_atom": 3.9, "band_gap_eV": 0.0, "states_at_fermi_level_per_eV_per_atom": 0.5, "unenhanced_sommerfeld_coefficient_mJ_per_K2_per_mol_of_atoms": 1.17, "density_g_per_cm3": 7.34, "volume_Å3_per_atom": 22.41, "magnetic_order": "none", "formation_energy_with_spin_orbit_eV_per_atom": -0.747, "band_gap_with_spin_orbit_eV": 0.0, "states_at_fermi_level_with_spin_orbit_per_eV_per_atom": 0.5, "dimensions_of_bonding": 3, "is_polar": false, "nearest_neighbours_Å": {"Pd–Sb": 2.59, "Pd–Sn": 2.7, "Ca–Sb": 3.38}, "neighbours": {"Ca": "6 Sb (4 at 3.38 and 2 at 3.70 Å), 8 Pd (4 at 3.44 and 4 at 3.49 Å) and 2 Sn at 3.70 Å [1 more Sb at 4.04 Å]", "Pd1 and Pd2": "4 Sb at 2.67 Å, 4 Pd at 3.18 Å and 4 Ca at 3.44 Å", "Pd3": "3 Sb (1 at 2.59 and 2 at 2.70 Å), 2 Sn at 2.70 Å and 4 Ca at 3.49 Å", "Sn": "4 Pd at 2.70 Å, 4 Sb at 3.18 Å and 4 Ca at 3.70 Å [distorted cuboctahedron]", "Sb1": "4 Pd at 2.70 Å, 4 Sn at 3.18 Å and 4 Ca at 3.70 Å [distorted cuboctahedron]", "Sb2": "5 Pd (1 at 2.59 and 4 at 2.67 Å) and 4 Ca at 3.38 Å [1 more Ca at 4.04 Å]"}, "lowest_mixture_of_other_formulas": [{"formula": "CaPdSb", "space_group": "Pnma", "share_of_atoms": 0.6, "formation_energy_eV_per_atom": -1.014, "structure_is_from": "the Materials Project"}, {"formula": "Pd2SnSb", "space_group": "P-6m2", "share_of_atoms": 0.4, "formation_energy_eV_per_atom": -0.472, "structure_is_by_analogy": true}], "energy_above_that_mixture_meV_per_atom": 44}, "notes_on_the_results": {"notes": ["The formation energy is relative to fcc Ca, fcc Pd (ferromagnetic in r²SCAN, unlike the real metal; the moments lower that metal by about 10 meV per Pd atom), grey Sn and rhombohedral Sb.", "No lower state came from starting with parallel or opposed spins."]}, "run_times": {"relaxation_and_ground_state": ["The learned potential PET-MAD, first guess at the structure, which DFT may not use (10 atoms): 13 s on 4 vCPUs (AMD EPYC).", "r²SCAN single point, 8 runs: from 12 s (10 atoms, 144 k-points, light settings) to 58 s (20 atoms, 72 k-points, spin-polarised, light settings) on 4 vCPUs (AMD EPYC), summing to 3.3 min.", "r²SCAN single point, 2 runs (20 atoms, 72 k-points, spin-polarised, light settings): 22 to 32 s each on 16 vCPUs (AMD EPYC).", "r²SCAN relaxation (10 atoms, 192 k-points, 5 steps): 13 s on 16 vCPUs (AMD EPYC).", "r²SCAN single point with band energies (10 atoms, 196 k-points, bands at 121 k-points): 17 s on 16 vCPUs (AMD EPYC).", "r²SCAN single point with density of states (10 atoms, 147 k-points, 1,176-point k-mesh for the density of states): 15 s on 16 vCPUs (AMD EPYC).", "r²SCAN+SOC single point with density of states (10 atoms, 147 k-points, 1,176-point k-mesh for the density of states): 52 s on 16 vCPUs (AMD EPYC).", "Together these used 54 vCPU-minutes."]}}